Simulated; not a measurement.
{"formula": "CaVSi2O7", "space_group": "C2", "property": "band gap and magnetic moments under pressure", "method": {"name": "r²SCAN+U (U = 1 eV on V), from cells of slightly less and more volume with the shape and atoms relaxed, at 0 K", "program": "dft", "known_error": "In our tests of r²SCAN on nine mostly stiff crystals without moments, the gap's dE/d ln V was on average 1.0 eV from the measured one and its dE/dP 7 meV per GPa, though a soft crystal's error per GPa can be many times that, and those tests say nothing of a magnet's slopes."}, "notes": ["The remaining notes are on the crystal's structure and ground state.", "r²SCAN+U can choose the wrong magnetic order, or give one to a crystal that really has none.", "A U can give moments to a compound with one d electron that really has none, as it does the metal SrVO₃, and VO₂, whose ions really pair."], "caution": "Some of these results are doubtful; see the notes after them.", "values": {"gap_slope_with_pressure_meV_per_GPa": 4.8, "gap_slope_with_log_volume_eV": -0.75, "least_direct_gap_slope_with_log_volume_eV": -0.71, "log_moment_slope_with_log_volume": 0.44, "hydrostatic_bulk_modulus_GPa": 155}, "structure": {"cell": {"a": 6.645, "b": 8.261, "c": 4.558, "beta": 99.53}, "sites": [["Ca", "2a", 0, 0, 0], ["V", "2a", 0, 0.6038, 0], ["Si", "4c", 0.2161, 0.2763, 0.4245], ["O", "2b", 0, 0.1993, 0.5], ["O", "4c", 0.1256, 0.7858, 0.27], ["O", "4c", 0.1749, 0.4428, 0.2384], ["O", "4c", 0.2124, 0.6341, 0.7904]], "relaxed_in": "r²SCAN+U (U = 1 eV on V)", "starting_structure": "a calculated one from the Alexandria database"}, "ground_state": {"method": "r²SCAN+U", "program": "dft", "energy_above_hull_meV_per_atom": 56, "band_gap_eV": 1.42, "magnetic_order": "ferromagnetic"}, "notes_on_the_results": {"notes": ["With 2% less and more volume (steps of 0.02 in ln V), and the shape and atoms relaxed, in the same magnetic order, the pressure changes by +3.19 and −3.03 GPa, which is a bulk modulus of 155 GPa. Each 1% of volume changes a by 0.21%, b by 0.51% and c by 0.30%, and the angles too.", "The r²SCAN+U gap changes by +14 meV when squeezed and by −16 meV when stretched, so dE/d ln V is −0.75 eV and dE/dP is 4.8 meV per GPa.", "The least direct gap changes by +14 meV when squeezed and by −14 meV when stretched, so its dE/d ln V is −0.71 eV and its dE/dP is 4.6 meV per GPa.", "The integral of the spin density's size, which is 0.11 μB per atom, changes by −0.82% when squeezed and by +0.95% when stretched, so d ln m/d ln V is 0.44. The net moment doesn't change.", "A slope of under 1 eV in the volume is within the method's error, so even its sign is unsure."]}, "run_times": {"this_property": ["r²SCAN+U relaxation in a fixed cell, 7 runs (11 atoms, 336 k-points, spin-polarised): from 19 s (3 steps) to 44 s (5 steps) on 16 vCPUs (AMD EPYC), summing to 4.4 min.", "r²SCAN+U single point with band energies, 3 runs (11 atoms, 336 k-points, spin-polarised): from 11 s to 26 s (both of those: bands at 74 k-points) on 16 vCPUs, summing to 55 s.", "Together these used 85 vCPU-minutes."]}}